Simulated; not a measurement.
{"formula": "Cs3ZnCl5", "space_group": "I4/mcm", "property": "phonon spectrum", "method": {"name": "harmonic phonons by finite displacements in r²SCAN+rVV10", "program": "The DFT code for the forces and phonopy 4.13 for the interpolation, with our own scripts for the force constants and sums", "known_error": "In our tests of r²SCAN on insulators without moments, the highest optical frequency at Γ, without any longitudinal shift, was typically 1.3% from the measured one (91 crystals) and the entropy at 298 K 1.2% (62), with nine in ten within about 6 and 4%, but one soft polar mode was 30% too low."}, "notes": ["The force constants are from frozen waves at 4 distinct wavevectors, on a superlattice that is at least 18 Å across.", "The LO–TO splitting is from Born charges and ε∞ found by perturbation theory with r²SCAN.", "The optical frequencies at Γ are without the shift of the longitudinal modes.", "The sums over the modes are given whether or not the crystal survives to each temperature, and leave out anharmonicity and thermal expansion.", "An instability between the calculated wavevectors could be missed, as could a weak one to a uniform strain.", "The Debye temperature is that of a Debye spectrum with the same mean frequency, and can lie far from the usual one, which rests on the sound waves.", "The dispersion's lines are in the reciprocal axes of the conventional cell, and run from Γ up to the wave that doubles the primitive cell. A point with * is interpolated, which is least sure for the lowest branches, and can make a real mode imaginary. At ζ = 0 the longitudinal modes have their shift for that direction.", "Wavevectors q are in the reciprocal axes of the conventional cell.", "The remaining notes are on the crystal's structure and ground state.", "The gap of a halide in r²SCAN+rVV10 is typically 25 to 35% too narrow, by our tests."], "values": {"has_imaginary_modes": false, "highest_frequency_cm-1": 310, "optical_frequencies_at_gamma_cm-1": [26, 26, 43, 43, 44, 44, 48, 48, 48, 49, 50, 52, 58, 65, 67, 69, 72, 72, 80, 81, 81, 83, 83, 85, 85, 88, 88, 90, 99, 105, 111, 119, 122, 122, 127, 127, 128, 131, 132, 132, 135, 135, 140, 291, 291, 292, 292, 292, 293, 294, 296], "highest_longitudinal_frequency_at_gamma_cm-1": 310, "frequencies_at_zone_boundary_cm-1": {"q = (1/2, 1/2, 0)": [24, 34, 34, 38, 40, 41, 42, 43, 45, 47, 48, 51, 52, 52, 63, 63, 63, 66, 68, 69, 70, 71, 72, 77, 79, 84, 86, 87, 87, 89, 93, 98, 103, 105, 118, 120, 126, 127, 128, 128, 128, 133, 139, 140, 144, 148, 288, 292, 292, 293, 293, 295, 301, 302], "q = (1/2, 0, 1/2)": [26, 26, 33, 33, 43, 43, 45, 45, 48, 48, 51, 51, 54, 54, 59, 59, 66, 66, 68, 68, 70, 70, 78, 78, 80, 80, 82, 82, 90, 90, 92, 92, 108, 108, 120, 120, 127, 127, 128, 128, 131, 131, 138, 138, 144, 144, 290, 290, 292, 292, 296, 296, 301, 301], "q = (0, 0, 1)": [35, 35, 38, 38, 42, 45, 45, 51, 52, 52, 53, 55, 57, 57, 57, 61, 64, 64, 67, 67, 67, 72, 72, 74, 75, 75, 79, 80, 91, 91, 91, 101, 104, 113, 114, 126, 126, 126, 126, 128, 128, 136, 139, 139, 139, 140, 288, 288, 293, 294, 295, 296, 296, 310]}, "dispersion_cm-1": {"(ζ, 0, 0)": {"ζ = 0": [0, 0, 0, 26, 26, 43, 43, 44, 44, 47, 48, 49, 49, 50, 52, 58, 65, 67, 69, 72, 73, 80, 81, 81, 83, 85, 85, 88, 88, 90, 91, 99, 105, 111, 119, 122, 124, 127, 128, 131, 132, 132, 134, 135, 140, 152, 291, 292, 292, 292, 293, 294, 296, 306], "ζ = 1/2*": [29, 32, 32, 37, 40, 43, 44, 45, 48, 49, 49, 50, 52, 53, 53, 56, 63, 66, 67, 71, 72, 75, 77, 78, 79, 81, 83, 86, 87, 88, 91, 92, 107, 109, 118, 121, 126, 127, 127, 128, 133, 134, 134, 138, 143, 146, 289, 291, 293, 293, 294, 295, 301, 301], "ζ = 1": [35, 35, 38, 38, 42, 45, 45, 51, 52, 52, 53, 55, 57, 57, 57, 61, 64, 64, 67, 67, 67, 72, 72, 74, 75, 75, 79, 80, 91, 91, 91, 101, 104, 113, 114, 126, 126, 126, 126, 128, 128, 136, 139, 139, 139, 140, 288, 288, 293, 294, 295, 296, 296, 310]}, "(ζ, ζ, 0)": {"ζ = 0": [0, 0, 0, 26, 26, 43, 43, 44, 44, 47, 48, 49, 49, 50, 52, 58, 65, 67, 69, 72, 73, 80, 81, 81, 83, 85, 85, 88, 88, 90, 91, 99, 105, 111, 119, 122, 124, 127, 128, 131, 132, 132, 134, 135, 140, 152, 291, 292, 292, 292, 293, 294, 296, 306], "ζ = 1/4*": [18, 24, 25, 34, 37, 41, 43, 46, 47, 47, 48, 49, 50, 52, 52, 54, 64, 65, 70, 71, 75, 76, 77, 80, 82, 85, 86, 86, 86, 89, 91, 94, 104, 113, 115, 123, 124, 127, 128, 128, 132, 133, 136, 137, 141, 151, 290, 292, 292, 292, 293, 295, 297, 305], "ζ = 1/2": [24, 34, 34, 38, 40, 41, 42, 43, 45, 47, 48, 51, 52, 52, 63, 63, 63, 66, 68, 69, 70, 71, 72, 77, 79, 84, 86, 87, 87, 89, 93, 98, 103, 105, 118, 120, 126, 127, 128, 128, 128, 133, 139, 140, 144, 148, 288, 292, 292, 293, 293, 295, 301, 302]}, "(0, 0, ζ)": {"ζ = 0": [0, 0, 0, 26, 26, 43, 43, 44, 44, 47, 47, 48, 49, 50, 52, 58, 65, 67, 69, 72, 72, 80, 81, 81, 83, 83, 85, 88, 88, 88, 99, 105, 110, 111, 119, 122, 122, 127, 127, 131, 132, 132, 135, 135, 140, 144, 291, 291, 292, 292, 292, 293, 296, 310], "ζ = 1/2*": [22, 22, 31, 37, 37, 42, 42, 46, 46, 46, 50, 50, 54, 55, 55, 59, 64, 67, 69, 69, 72, 75, 76, 76, 79, 79, 87, 89, 90, 90, 92, 104, 105, 113, 116, 124, 124, 126, 126, 131, 131, 135, 137, 137, 138, 143, 289, 289, 292, 294, 295, 295, 296, 310], "ζ = 1": [35, 35, 38, 38, 42, 45, 45, 51, 52, 52, 53, 55, 57, 57, 57, 61, 64, 64, 67, 67, 67, 72, 72, 74, 75, 75, 79, 80, 91, 91, 91, 101, 104, 113, 114, 126, 126, 126, 126, 128, 128, 136, 139, 139, 139, 140, 288, 288, 293, 294, 295, 296, 296, 310]}}, "density_of_states": {"bin_width_cm-1": 20, "percent_of_modes": [1, 7, 21, 18, 13, 6, 16, 4, 0, 0, 0, 0, 0, 0, 13, 2]}, "mean_frequency_cm-1": 113, "mean_frequency_by_element_cm-1": {"Cs": 57, "Zn": 158, "Cl": 138}, "debye_temperature_of_the_mean_frequency_K": 217, "widest_gap_cm-1": 136, "branch_groups": [{"branches": 46, "range_cm-1": [0, 152], "kinetic_energy_percent": {"Cl": 52, "Cs": 39}}, {"branches": 8, "range_cm-1": [288, 310], "kinetic_energy_percent": {"Cl": 75, "Zn": 25}}], "zero_point_energy_meV_per_atom": 21.1, "vibrational_free_energy_meV_per_atom": {"50 K": 19, "100 K": 11, "200 K": -20, "298 K": -62, "600 K": -236, "1000 K": -527}, "vibrational_entropy_J_per_K_mol_atoms": {"50 K": 10.0, "100 K": 21.7, "200 K": 36.7, "298 K": 46.1, "600 K": 63.2, "1000 K": 75.9}, "isochoric_heat_capacity_J_per_K_mol_atoms": {"50 K": 13.7, "100 K": 19.7, "200 K": 23.1, "298 K": 24.1, "600 K": 24.7, "1000 K": 24.9}, "isochoric_specific_heat_at_298_K_J_per_g_K": 0.338, "mean_on_site_force_constant_N_per_m": {"Cs": 29, "Zn": 135, "Cl": 54}, "rms_displacement_along_one_axis_at_298_K_Å": {"Cs": 0.163, "Zn": 0.148, "Cl": 0.175}, "rms_displacement_along_one_axis_at_0_K_Å": {"Cs": 0.051, "Zn": 0.052, "Cl": 0.069}, "rms_displacement_by_axis_at_298_K_Å": {"Cs": {"c": 0.168, "perpendicular to c": 0.16}, "Zn": {"c": 0.132, "perpendicular to c": 0.155}, "Cl": {"c": 0.173, "perpendicular to c": 0.176}}}, "structure": {"cell": {"a": 9.095, "c": 14.392}, "sites": [["Cs", "4a", 0, 0, 0.25], ["Cs", "8h", 0.161, 0.661, 0], ["Zn", "4b", 0, 0.5, 0.25], ["Cl", "4c", 0, 0, 0], ["Cl", "16l", 0.1423, 0.6423, 0.342]], "relaxed_in": "r²SCAN+rVV10", "starting_structure": "a measured one from the Crystallography Open Database"}, "ground_state": {"method": "r²SCAN+rVV10", "program": "dft", "energy_above_hull_meV_per_atom": 0, "magnetic_order": "none"}, "notes_on_the_results": {"notes": ["The zone's boundary is listed only where a wave doubles the cell. The softest mode there has 50% of its kinetic energy on Cs, 32% on Cl and 18% on Zn. Cs moves furthest."]}, "run_times": {"this_property": ["r²SCAN+rVV10 single point (18 atoms, 32 k-points): 17 s on 4 vCPUs (AMD EPYC).", "r²SCAN+rVV10 single point, 41 runs: from 12 s (18 atoms, 32 k-points) to 33 s (36 atoms, 16 k-points) on 16 vCPUs (AMD EPYC), summing to 14 min.", "r²SCAN DFPT permittivity and Born charges with their ground state (18 atoms, 16 k-points, further k-points of its own for the field's response): 32 s on 16 vCPUs (AMD EPYC).", "phonopy, phonon spectrum and thermal properties from given force constants (18 atoms): 4 s on 4 vCPUs (AMD EPYC).", "phonopy, phonon density of states from given force constants (18 atoms): 3 s on 4 vCPUs (AMD EPYC).", "phonopy, phonon dispersion from given force constants (18 atoms): 2 s on 4 vCPUs (AMD EPYC).", "Together these used 4.0 vCPU-hours."]}}